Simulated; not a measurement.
{"formula": "Hf2N2Se", "space_group": "P6_3/mmc", "property": "self-trapping of a carrier as a small polaron", "of": {"carrier": "electron"}, "method": {"name": "r²SCAN supercell at one k-point, searched from several distortions in PBEsol, with the carrier's self-interaction avoided by taking its energy from an orbital of the distorted, neutral cell and its forces from a run with a twentieth of it", "program": "VASP 6.6.1, with our DFT code for the permittivities", "known_error": "In 34 cases in oxides and halides, of which only three were free holes, it agreed with measurement on whether a carrier traps itself."}, "notes": ["A starting distortion around a single atom was calculated for Hf, and for no other element.", "The values leave out spin–orbit coupling."], "values": {"trapping_energy_eV": 0.0}, "structure": {"cell": {"a": 3.616, "c": 13.185}, "sites": [["Hf", "4f", "1/3", "2/3", 0.0981], ["N", "4f", "1/3", "2/3", 0.5659], ["Se", "2b", 0, 0, 0.25]], "relaxed_in": "r²SCAN", "starting_structure": "a calculated one from the Open Quantum Materials Database"}, "ground_state": {"method": "r²SCAN", "program": "our DFT code", "energy_above_hull_meV_per_atom": 0, "magnetic_order": "none"}, "notes_on_the_results": {"notes": ["The supercell has 70 atoms, and its images lie 9.6 Å apart. In that cell, at one mean-value k-point, away from Γ, VASP relaxed two starting distortions with PBEsol, in which none bound the electron, and then the likeliest of them with r²SCAN. In r²SCAN, at that k-point, the undistorted cell's lowest empty orbital is 87% on Hf and 11% on N, counting only what lies within spheres about the atoms, which would miss much of it if it is s-like.", "No self-trapped electron was found. From the likeliest starting structure it spread too far to count as localised in both functionals, even when the forces that it exerts on the atoms were artificially increased. So the trapping energy is given as 0. A large polaron, wider than the cell, isn't ruled out.", "The remaining notes are on the crystal's structure and ground state.", "An estimate puts this formula's other structure higher. It rests on a stored DFT result in VASP's r²SCAN+rVV10, shifted by a fit to the scale of our DFT code's r²SCAN. Only the shift depends on a structure that a learned potential relaxed.", "At its size, the gap in r²SCAN is typically 20 to 40% too narrow, by our tests, and can be under half the real one."]}, "run_times": {"this_property": ["Our DFT code, r²SCAN single point (10 atoms, 98 k-points): 5 s on 4 vCPUs (AMD EPYC).", "Our DFT code, r²SCAN DFPT Γ-point phonons, permittivity and Born charges with their ground state (10 atoms, 128 k-points, further k-points of its own for the field's response): 25 s on 16 vCPUs (AMD EPYC).", "pydefect, finite-size charge corrections: 4 s on 4 vCPUs (AMD EPYC)."]}}